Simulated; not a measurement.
{"formula": "Ca2Zn2Ge", "space_group": "C2/m", "property": "relaxed structure and formation energy", "method": {"name": "r²SCAN", "program": "dft", "known_error": "On alloys and other crystals with few anions or none in our tests, it missed measured formation enthalpies by 0.05 eV per atom and volumes by 1.5% on average. Its competing phases and elements may have used any of our builds. Put on one zero, their energies agreed within 0.13 meV per atom in nine of ten, but about one magnetic run in fifty ended in another state."}, "notes": ["A learned potential took the relaxation's first steps, and DFT finished it. No distortion of lower symmetry was looked for, except any that an order of spins or orbitals brings, so the crystal may be unstable against one.", "The hull is built from a list of measured and predicted phases of these elements, in the same method. Most of those were relaxed by a learned potential and then loosely by DFT, which in a few left the potential's cell as it was.", "The states at the Fermi level are averaged over about 0.1 eV.", "A label such as Ca1 counts that element's sites, in the structure's order.", "The formation energy is relative to fcc Ca, hcp Zn and diamond Ge.", "Our list of phases has no other structure of this formula, so none was compared."], "structure": {"cell": {"a": 12.407, "b": 4.24, "c": 9.152, "beta": 108.36}, "sites": [["Ca", "4i", 0.1156, 0, 0.4006], ["Ca", "4i", 0.1432, 0, 0.0008], ["Zn", "4i", 0.3803, 0, 0.296], ["Zn", "4i", 0.4667, 0, 0.8504], ["Ge", "4i", 0.2453, 0, 0.7384]], "relaxed_in": "r²SCAN", "before_relaxation": {"source": "a calculated one from the Alexandria database", "space_group": "C2/m", "cell": {"a": 12.495, "b": 4.281, "c": 9.222, "beta": 108.7}, "sites": [["Ca", "4i", 0.1153, 0, 0.4012], ["Ca", "4i", 0.1439, 0, 0.0014], ["Zn", "4i", 0.3826, 0, 0.3028], ["Zn", "4i", 0.4675, 0, 0.8505], ["Ge", "4i", 0.2451, 0, 0.7381]]}}, "values": {"formation_energy_eV_per_atom": -0.429, "energy_above_hull_meV_per_atom": 92, "cohesive_energy_eV_per_atom": 2.63, "band_gap_eV": 0.0, "states_at_fermi_level_per_eV_per_atom": 0.38, "unenhanced_sommerfeld_coefficient_mJ_per_K2_per_mol_of_atoms": 0.9, "density_g_per_cm3": 4.12, "volume_Å3_per_atom": 22.85, "magnetic_order": "none", "dimensions_of_bonding": 3, "is_polar": false, "nearest_neighbours_Å": {"Zn–Ge": 2.59, "Zn–Zn": 2.6, "Ca–Ge": 3.0}, "neighbours": {"Ca1": "3 Ge (1 at 3.00 and 2 at 3.24 Å), 7 Zn (2 at 3.06 and 5 at 3.48 to 3.70 Å) and 4 Ca (1 at 3.78, 1 at 3.85 and 2 at 3.89 Å)", "Ca2": "3 Ge (1 at 3.05 and 2 at 3.17 Å), 7 Zn at 3.05 to 3.38 Å and 3 Ca (2 at 3.40 and 1 at 3.55 Å)", "Zn1": "2 Ge at 2.59 Å, 1 Zn at 2.65 Å and 7 Ca at 3.31 to 3.49 Å", "Zn2": "2 Zn at 2.60 and 2.65 Å, 1 Ge at 2.61 Å and 6 Ca (2 at 3.05 and 4 at 3.06 Å)", "Ge": "3 Zn (2 at 2.59 and 1 at 2.61 Å) and 6 Ca at 3.00 to 3.24 Å"}, "lowest_mixture_of_other_formulas": [{"formula": "CaZn2", "space_group": "Imma", "share_of_atoms": 0.4, "formation_energy_eV_per_atom": -0.318, "structure_is_from": "the Materials Project"}, {"formula": "CaZnGe", "space_group": "P6_3/mmc", "share_of_atoms": 0.4, "formation_energy_eV_per_atom": -0.624, "structure_is_from": "the Materials Project"}, {"formula": "Ca2Ge", "space_group": "Pnma", "share_of_atoms": 0.2, "formation_energy_eV_per_atom": -0.723, "structure_is_from": "the Materials Project"}], "energy_above_that_mixture_meV_per_atom": 92}, "notes_on_the_results": {"notes": ["No lower state came from starting with parallel spins."]}, "run_times": {"relaxation_and_ground_state": ["The learned potential PET-MAD, first guess at the structure, which DFT may not use (10 atoms): 12 s on 4 vCPUs (AMD EPYC).", "r²SCAN single point, 2 runs (10 atoms): 16 s (144 k-points, light settings) and 28 s (48 k-points, spin-polarised) on 4 vCPUs (Intel Xeon).", "r²SCAN single point, 3 runs (10 atoms): from 5 s to 22 s (both of those: 144 k-points, spin-polarised, light settings) on 16 vCPUs, summing to 38 s.", "r²SCAN relaxation (10 atoms, 180 k-points, 6 steps): 15 s on 16 vCPUs (Intel Xeon).", "r²SCAN single point with band energies (10 atoms, 225 k-points, bands at 282 k-points): 47 s on 16 vCPUs (Intel Xeon).", "Together these used 30 vCPU-minutes."]}}